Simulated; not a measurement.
{"formula": "YIn", "space_group": "Pm-3m", "property": "phonon spectrum", "method": {"name": "harmonic phonons by finite displacements in r²SCAN", "program": "The DFT code for the forces and phonopy 4.13 for the interpolation, with our own scripts for the force constants and sums", "known_error": "In our tests on crystals that r²SCAN makes metals without moments, the entropy at 298 K was typically 2% from the measured one and at worst 13% too low (13 crystals), the highest optical frequency at Γ, without any longitudinal shift, typically 4% and at worst 14% (14), and the zone's boundary wasn't tested."}, "notes": ["The force constants are from frozen waves at 6 distinct wavevectors, on a superlattice that is at least 13 Å across.", "The electrons are smeared by 0.15 eV, which weakens any anomaly that comes from the Fermi surface.", "The sums over the modes are given whether or not the crystal survives to each temperature, and leave out anharmonicity, thermal expansion and the electrons' part.", "The k-points can move a metal's low modes far: in our tests a denser mesh raised one by half in one metal, and made a large imaginary one real in another.", "An instability that the Fermi surface causes between the calculated wavevectors could be missed, as could a weak one to a uniform strain.", "The Debye temperature is that of a Debye spectrum with the same mean frequency, and can lie far from the usual one, which rests on the sound waves.", "The dispersion's lines are in the reciprocal axes of the conventional cell, and run from Γ up to the wave that doubles the primitive cell. A point with * is interpolated, which is least sure for the lowest branches, and can make a real mode imaginary.", "The remaining notes are on the crystal's structure and ground state.", "A real form can lie above another if it is made at high pressure or temperature. DFT can also misrank two forms, as r²SCAN puts rutile above anatase, and hcp Co above bcc."], "structure": {"cell": {"a": 3.754}, "sites": [["Y", "1a", 0, 0, 0], ["In", "1b", 0.5, 0.5, 0.5]], "relaxed_in": "r²SCAN", "starting_structure": "a measured one from the Crystallography Open Database"}, "values": {"has_imaginary_modes": false, "highest_frequency_cm-1": 184, "optical_frequencies_at_gamma_cm-1": [130, 130, 130], "frequencies_at_zone_boundary_cm-1": {"M": [37, 37, 87, 94, 184, 184], "X": [88, 88, 106, 106, 111, 154], "R": [118, 118, 118, 145, 145, 145]}, "dispersion_cm-1": {"(ζ, 0, 0)": {"ζ = 0": [0, 0, 0, 130, 130, 130], "ζ = 1/8*": [30, 30, 37, 128, 128, 135], "ζ = 1/4*": [57, 57, 72, 122, 122, 146], "ζ = 3/8*": [77, 77, 100, 113, 113, 152], "ζ = 1/2": [88, 88, 106, 106, 111, 154]}, "(ζ, ζ, 0)": {"ζ = 0": [0, 0, 0, 130, 130, 130], "ζ = 1/8*": [15, 41, 65, 126, 127, 140], "ζ = 1/4": [26, 70, 101, 112, 132, 160], "ζ = 3/8*": [33, 68, 86, 97, 169, 178], "ζ = 1/2": [37, 37, 87, 94, 184, 184]}, "(ζ, ζ, ζ)": {"ζ = 0": [0, 0, 0, 130, 130, 130], "ζ = 1/8*": [32, 32, 82, 119, 137, 137], "ζ = 1/4*": [58, 58, 83, 147, 148, 148], "ζ = 3/8*": [77, 92, 92, 151, 151, 165], "ζ = 1/2": [118, 118, 118, 145, 145, 145]}}, "density_of_states": {"bin_width_cm-1": 10, "percent_of_modes": [0, 0, 1, 3, 6, 6, 7, 8, 10, 9, 5, 6, 6, 4, 4, 7, 9, 7, 1]}, "mean_frequency_cm-1": 107, "mean_frequency_by_element_cm-1": {"Y": 120, "In": 93}, "debye_temperature_of_the_mean_frequency_K": 205, "widest_gap_cm-1": 0, "zero_point_energy_meV_per_atom": 19.8, "vibrational_free_energy_meV_per_atom": {"50 K": 18, "100 K": 11, "200 K": -17, "298 K": -58, "600 K": -226, "1000 K": -510}, "vibrational_entropy_J_per_K_mol_atoms": {"50 K": 7.7, "100 K": 19.3, "200 K": 34.7, "298 K": 44.3, "600 K": 61.5, "1000 K": 74.2}, "isochoric_heat_capacity_J_per_K_mol_atoms": {"50 K": 12.6, "100 K": 20.2, "200 K": 23.6, "298 K": 24.3, "600 K": 24.8, "1000 K": 24.9}, "isochoric_specific_heat_at_298_K_J_per_g_K": 0.239, "mean_on_site_force_constant_N_per_m": {"Y": 85, "In": 69}, "rms_displacement_along_one_axis_at_298_K_Å": {"Y": 0.109, "In": 0.12}, "rms_displacement_along_one_axis_at_0_K_Å": {"Y": 0.044, "In": 0.044}}, "ground_state": {"method": "r²SCAN", "program": "dft", "energy_above_hull_meV_per_atom": 17, "magnetic_order": "none"}, "notes_on_the_results": {"notes": ["The zone's boundary is listed only where a wave doubles the cell. The softest mode there has 66% of its kinetic energy on In and 34% on Y. In moves furthest.", "The spectrum has no gap wider than 6 cm⁻¹.", "The remaining notes are on the crystal's structure and ground state.", "The crystal lies 17 meV per atom above another structure of this formula, one built by analogy with a form of YAl, in space group Cmcm."]}, "run_times": {"this_property": ["r²SCAN single point (2 atoms, 6,912 k-points): 17 s on 4 vCPUs (Intel Xeon).", "r²SCAN single point, 7 runs: from 35 s (4 atoms, 3,456 k-points) to 2.1 min (8 atoms, 1,728 k-points) on 16 vCPUs (Intel Xeon), summing to 9.1 min.", "phonopy, phonon spectrum and thermal properties from given force constants (2 atoms): 1 s on 4 vCPUs (AMD EPYC).", "phonopy, phonon density of states from given force constants (2 atoms): 2 s on 4 vCPUs (AMD EPYC).", "phonopy, phonon dispersion from given force constants (2 atoms): 2 s on 4 vCPUs (AMD EPYC).", "Together these used 2.4 vCPU-hours."]}}